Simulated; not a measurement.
{"material": "amorphous AlYO₃ on Si", "family": "amorphous insulators on silicon, germanium and other cubic channels", "design": {"channel": "Si", "host": "Y", "guest": "Al", "share": 0.5, "nitrogen": 0}, "what": "one cell of amorphous AlYO₃", "formula": "Al22Y22O66", "method": "Quenched from the melt with the learned potential PET-MAD, which also gave the vibrations, and relaxed with its cell in r²SCAN (our DFT code). The gap with vibrations is from one snapshot, so its difference from the gap at rest is noisy. A gap is at Γ. It passes over one filled level for every 20 anions, and up to as many empty ones that are spread over fewer than ten atoms. The optical permittivity is from r²SCAN in VASP.", "check_against_measurements": {"summary": "This method failed its check, against internal photoemission from one group on 12 channels and photoemission from seven groups on silicon. Between channels, a change in the insulator's conduction edge over the channel's valence edge was 0.68 eV off (root mean square), where 0.5 was allowed and predicting no change gives 0.70. A change of insulator was 0.69 eV off for electrons, against 0.64, and 0.87 for holes, against 0.92. Without silica, both were about twice as far off as predicting no change. Against internal photoemission, the conduction edges of insulators other than silica lay 0.5 eV too low on silicon, on average, and 0.5 eV too high on germanium. Barriers for holes were 0.7 eV too high on average, and Al₂O₃'s and HfO₂'s on silicon 0.9 to 2.3 eV too high. Nine of the alloy channels weren't compared, SiGe among them. The channel's gap, which the barrier for electrons subtracts, is unchecked, as are the density, the permittivity and the bonds.", "properties": {}}, "caveats": ["By our own rule, a cell is partly crystallised if its cations' strongest Bragg peak is over half a perfect crystal's. Glassy ones have 0.15 to 0.4 of it, and some lie between.", "The hybrid's gaps of these glasses can miss those of real films by about 2 eV either way. Silica's is 9.9 eV against a measured 8.9 (Afanas'ev and Stesmans, 2000)."], "quench_ps": 14.1, "partly_crystallised": false, "density_g_cm3": 4.022, "optical_permittivity_zz": 3.217, "gap_ev": {"r2scan": 4.417, "hse06": 5.413, "dielectric_dependent_pbe0": 6.716, "dielectric_dependent_pbe0_with_vibrations": 6.515}, "cations": {"Al": {"anions_around": 4.182, "median_bond_angstrom": 1.78}, "Y": {"anions_around": 6.364, "median_bond_angstrom": 2.305}}, "largest_force_left_ev_angstrom": 0.032, "structure_from_learned_potential": {"lattice_angstrom": [[11.417, 0.0, 0.0], [0.0, 11.417, 0.0], [0.0, 0.0, 11.417]], "sites_fractional": [["O", 0.3454, 0.8821, 0.8226], ["Y", 0.2879, 0.0202, 0.9708], ["O", 0.2236, 0.4323, 0.3999], ["O", 0.6003, 0.8979, 0.4779], ["O", 0.153, 0.1576, 0.9567], ["Y", 0.6869, 0.2766, 0.7347], ["Y", 0.9252, 0.1878, 0.485], ["Y", 0.9817, 0.6863, 0.3151], ["Al", 0.2322, 0.2343, 0.7294], ["O", 0.8887, 0.6413, 0.713], ["Al", 0.5256, 0.2753, 0.9631], ["O", 0.8679, 0.3401, 0.1439], ["O", 0.0098, 0.3678, 0.4883], ["O", 0.704, 0.7232, 0.881], ["O", 0.6498, 0.8104, 0.2133], ["O", 0.871, 0.5325, 0.3502], ["Al", 0.3928, 0.5563, 0.9745], ["O", 0.4993, 0.3292, 0.8081], ["Y", 0.418, 0.8216, 0.4985], ["O", 0.5777, 0.5608, 0.7717], ["Al", 0.2048, 0.5118, 0.7781], ["Al", 0.5179, 0.42, 0.1783], ["Al", 0.0056, 0.1342, 0.9727], ["O", 0.4796, 0.4713, 0.5875], ["O", 0.4526, 0.1808, 0.4011], ["O", 0.3874, 0.3646, 0.2431], ["O", 0.7322, 0.6102, 0.1096], ["Al", 0.6823, 0.9626, 0.2071], ["O", 0.1065, 0.8503, 0.3506], ["O", 0.7194, 0.4401, 0.6291], ["Y", 0.9654, 0.9605, 0.2653], ["Al", 0.9935, 0.0652, 0.7102], ["O", 0.0845, 0.1913, 0.7076], ["O", 0.8716, 0.8192, 0.4006], ["O", 0.9606, 0.7851, 0.1463], ["Y", 0.6694, 0.5405, 0.945], ["O", 0.7029, 0.6361, 0.4999], ["Al", 0.5944, 0.0023, 0.963], ["O", 0.1926, 0.5212, 0.6226], ["O", 0.7168, 0.3516, 0.9256], ["Al", 0.8558, 0.3696, 0.9936], ["O", 0.3818, 0.8695, 0.3171], ["O", 0.2476, 0.7624, 0.6194], ["O", 0.5868, 0.143, 0.8995], ["Y", 0.4635, 0.7875, 0.1546], ["Al", 0.1891, 0.6511, 0.5342], ["Al", 0.962, 0.5535, 0.8167], ["Al", 0.0369, 0.8976, 0.8717], ["O", 0.7965, 0.0308, 0.2819], ["O", 0.5465, 0.7228, 0.6193], ["O", 0.2046, 0.3622, 0.8165], ["Y", 0.4217, 0.1556, 0.2061], ["O", 0.3588, 0.9636, 0.6025], ["Al", 0.2554, 0.8945, 0.6989], ["Y", 0.283, 0.5385, 0.2486], ["O", 0.0373, 0.6549, 0.5051], ["O", 0.4979, 0.4486, 0.015], ["O", 0.573, 0.2742, 0.118], ["Y", 0.1185, 0.6909, 0.0457], ["O", 0.9976, 0.083, 0.1147], ["O", 0.3529, 0.5444, 0.8188], ["O", 0.5862, 0.9276, 0.8276], ["O", 0.2722, 0.6783, 0.4042], ["Y", 0.8785, 0.5149, 0.5516], ["Al", 0.8127, 0.7574, 0.7807], ["O", 0.2611, 0.7354, 0.1688], ["O", 0.9557, 0.0207, 0.5692], ["O", 0.2621, 0.2949, 0.5888], ["O", 0.3843, 0.2166, 0.0127], ["O", 0.4819, 0.5853, 0.2222], ["Y", 0.6841, 0.596, 0.2912], ["O", 0.0353, 0.1457, 0.3324], ["Al", 0.6124, 0.5594, 0.6122], ["Y", 0.7249, 0.2417, 0.231], ["O", 0.5859, 0.0723, 0.2481], ["O", 0.1291, 0.3034, 0.1667], ["Y", 0.5048, 0.7616, 0.8121], ["O", 0.6338, 0.4148, 0.2836], ["O", 0.2624, 0.5243, 0.0448], ["O", 0.9606, 0.0348, 0.8618], ["Y", 0.2327, 0.3223, 0.0089], ["Y", 0.4769, 0.0574, 0.732], ["O", 0.9522, 0.2726, 0.9192], ["O", 0.8694, 0.2017, 0.6957], ["Al", 0.4626, 0.4603, 0.7431], ["O", 0.0984, 0.9263, 0.7269], ["Y", 0.6142, 0.0893, 0.4471], ["O", 0.4707, 0.6855, 0.9848], ["O", 0.7569, 0.2224, 0.4191], ["O", 0.1045, 0.5978, 0.8578], ["O", 0.9212, 0.7991, 0.8838], ["O", 0.595, 0.1551, 0.6255], ["Al", 0.1154, 0.1533, 0.1979], ["Al", 0.9766, 0.2892, 0.7651], ["Y", 0.9631, 0.8323, 0.5577], ["Al", 0.1575, 0.3953, 0.5315], ["O", 0.8823, 0.5141, 0.9407], ["Al", 0.6777, 0.7869, 0.5474], ["O", 0.7853, 0.8326, 0.6494], ["Y", 0.7923, 0.7809, 0.0515], ["O", 0.9781, 0.4327, 0.7218], ["O", 0.0858, 0.5619, 0.2085], ["O", 0.3117, 0.1221, 0.7894], ["Y", 0.4008, 0.3465, 0.45], ["Al", 0.2437, 0.8046, 0.3062], ["O", 0.2464, 0.0776, 0.174], ["O", 0.1444, 0.872, 0.9732], ["Y", 0.005, 0.4004, 0.2735], ["O", 0.7148, 0.9644, 0.0527], ["O", 0.4664, 0.9626, 0.0491]]}, "structure_after_r2scan": {"lattice_angstrom": [[11.864, -0.04, -0.096], [-0.04, 11.07, 0.035], [-0.096, 0.035, 11.336]], "sites_fractional": [["O", 0.3222, 0.869, 0.8514], ["Y", 0.2737, 0.998, 0.9958], ["O", 0.2145, 0.4236, 0.3916], ["O", 0.5952, 0.896, 0.475], ["O", 0.16, 0.15, 0.9373], ["Y", 0.6897, 0.3021, 0.7391], ["Y", 0.9204, 0.1914, 0.4951], ["Y", 0.9912, 0.6914, 0.3163], ["Al", 0.217, 0.2291, 0.7256], ["O", 0.893, 0.6498, 0.7095], ["Al", 0.5033, 0.2686, 0.9714], ["O", 0.8717, 0.3448, 0.1464], ["O", 0.0097, 0.3741, 0.4897], ["O", 0.6999, 0.7172, 0.8749], ["O", 0.6516, 0.7966, 0.2266], ["O", 0.877, 0.5359, 0.3521], ["Al", 0.3887, 0.5562, 0.9687], ["O", 0.4692, 0.3057, 0.8066], ["Y", 0.4181, 0.8211, 0.4987], ["O", 0.5842, 0.5187, 0.7635], ["Al", 0.2119, 0.5187, 0.7707], ["Al", 0.5131, 0.4141, 0.1863], ["Al", 0.017, 0.1409, 0.9686], ["O", 0.4747, 0.4565, 0.5794], ["O", 0.4462, 0.164, 0.4098], ["O", 0.3865, 0.3554, 0.2482], ["O", 0.7375, 0.6018, 0.103], ["Al", 0.6852, 0.9531, 0.2137], ["O", 0.1163, 0.8533, 0.3258], ["O", 0.7205, 0.4414, 0.6068], ["Y", 0.9689, 0.9636, 0.258], ["Al", 0.0227, 0.0526, 0.7159], ["O", 0.0702, 0.2013, 0.7055], ["O", 0.8881, 0.8333, 0.3976], ["O", 0.9517, 0.784, 0.1473], ["Y", 0.6456, 0.5446, 0.9496], ["O", 0.6951, 0.6382, 0.4918], ["Al", 0.5821, 0.003, 0.9763], ["O", 0.2005, 0.5319, 0.6143], ["O", 0.7494, 0.3866, 0.9157], ["Al", 0.8772, 0.3953, 0.9987], ["O", 0.3842, 0.8755, 0.3138], ["O", 0.249, 0.794, 0.6073], ["O", 0.5891, 0.1514, 0.9164], ["Y", 0.4695, 0.7764, 0.1595], ["Al", 0.1889, 0.6719, 0.5331], ["Al", 0.9807, 0.5722, 0.8158], ["Al", 0.032, 0.8916, 0.8784], ["O", 0.8067, 0.0352, 0.2449], ["O", 0.542, 0.7073, 0.6195], ["O", 0.2134, 0.3638, 0.8125], ["Y", 0.4269, 0.1318, 0.2132], ["O", 0.4132, 0.9317, 0.6498], ["Al", 0.2671, 0.9179, 0.7131], ["Y", 0.2805, 0.5334, 0.2453], ["O", 0.0417, 0.6672, 0.5092], ["O", 0.4834, 0.4362, 0.0099], ["O", 0.5613, 0.2665, 0.1231], ["Y", 0.1132, 0.6737, 0.0443], ["O", 0.0162, 0.0884, 0.1113], ["O", 0.3588, 0.5479, 0.8089], ["O", 0.5644, 0.937, 0.8388], ["O", 0.2718, 0.6809, 0.4019], ["Y", 0.8803, 0.5135, 0.5525], ["Al", 0.8046, 0.7552, 0.7789], ["O", 0.2708, 0.733, 0.1599], ["O", 0.9574, 0.0223, 0.5827], ["O", 0.2485, 0.2926, 0.5859], ["O", 0.3756, 0.1939, 0.0094], ["O", 0.4774, 0.5774, 0.2144], ["Y", 0.6992, 0.5926, 0.2906], ["O", 0.0333, 0.1632, 0.3334], ["Al", 0.6067, 0.5482, 0.6025], ["Y", 0.7266, 0.2356, 0.2246], ["O", 0.5957, 0.0661, 0.2619], ["O", 0.1338, 0.3097, 0.1598], ["Y", 0.48, 0.7777, 0.8005], ["O", 0.6358, 0.4121, 0.2791], ["O", 0.2622, 0.522, 0.0362], ["O", 0.9662, 0.0376, 0.8605], ["Y", 0.237, 0.316, 0.0058], ["Y", 0.4768, 0.0917, 0.7507], ["O", 0.961, 0.2826, 0.921], ["O", 0.8545, 0.2428, 0.6828], ["Al", 0.4543, 0.4457, 0.736], ["O", 0.1024, 0.9176, 0.7381], ["Y", 0.611, 0.0933, 0.4609], ["O", 0.4776, 0.6811, 0.9777], ["O", 0.76, 0.2099, 0.4141], ["O", 0.1219, 0.6197, 0.841], ["O", 0.9121, 0.8007, 0.8805], ["O", 0.5973, 0.1662, 0.637], ["Al", 0.1209, 0.1589, 0.206], ["Al", 0.9667, 0.2998, 0.7643], ["Y", 0.9462, 0.8288, 0.5691], ["Al", 0.1537, 0.4023, 0.528], ["O", 0.9437, 0.5362, 0.9616], ["Al", 0.6635, 0.7828, 0.5506], ["O", 0.77, 0.8325, 0.6483], ["Y", 0.7951, 0.7769, 0.0468], ["O", 0.9912, 0.4469, 0.7231], ["O", 0.0915, 0.5629, 0.2116], ["O", 0.28, 0.0875, 0.7381], ["Y", 0.3827, 0.3332, 0.4501], ["Al", 0.2501, 0.8083, 0.2951], ["O", 0.2449, 0.078, 0.185], ["O", 0.1262, 0.8667, 0.9904], ["Y", 0.009, 0.3938, 0.2764], ["O", 0.6972, 0.9484, 0.0551], ["O", 0.4606, 0.9657, 0.0664]]}, "run_times": ["r²SCAN and HSE06 on the channel's crystal in our DFT code (8 atoms): 26 s on 16 vCPUs (Intel Xeon).", "melt, quench and vibrations of the glass with PET-MAD, 6 runs (110 atoms): 1,494 to 2,301 s each on 4 vCPUs (AMD EPYC).", "r²SCAN relaxation of the glass in our DFT code, 6 runs (110 atoms): 90 to 662 s each on 16 vCPUs (AMD EPYC, Intel Xeon).", "levels of the glass in our DFT code, once with HSE06 and twice with dielectric-dependent PBE0, 6 runs (110 atoms): 173 to 328 s each on 16 vCPUs (AMD EPYC, Intel Xeon).", "melt and quench of the insulator on the channel with PET-MAD, 10 runs (224 atoms): 811 to 1,149 s each on 16 vCPUs (AMD EPYC, Intel Xeon).", "r²SCAN relaxation of the stack in our DFT code, 10 runs (224 atoms): 106 to 423 s each on 16 vCPUs (AMD EPYC, Intel Xeon)."]}